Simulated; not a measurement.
{"formula": "Sr2UVS6", "space_group": "P-1", "property": "band gap", "method": {"name": "HSE06, without phonons or spin–orbit coupling", "program": "dft", "known_error": "We have no test on such magnets, and in our tests on four magnetic dioxides of actinides HSE06 missed the measured gap by 0.3 eV on average."}, "notes": ["The least direct gap is taken within one spin.", "HSE06 can open a false gap in a magnetic chalcogenide, pnictide or intermetallic compound of V, Cr, Fe, Co or Ni that is really a metal, or make a real gap far too wide: in one of our tests three times the measured one.", "Spin–orbit coupling, which is left out, splits a partly filled f shell, and may change this gap markedly.", "Coordinates of k are in the reciprocal axes of the conventional cell.", "The remaining notes are on the crystal's structure and ground state.", "A partly filled 5f shell has several states in r²SCAN, and a calculation can end in one that is up to 0.1 eV per atom above the lowest, with another gap and another ranking of the magnetic orders. An order of the 5f electrons can distort a crystal far more here than it really does: in our tests it strained a cubic one by 3.5%.", "The ground state's moments on uranium are the spins alone, without the orbital moments that spin–orbit coupling brings. The real moments on uranium, and their order, may be quite different, or they may vanish.", "r²SCAN puts the filled 5f levels of uranium too high and the empty ones too low, so the real gap may be much wider than r²SCAN's.", "r²SCAN can choose the wrong magnetic order, or give one to a crystal that really has none."], "structure": {"cell": {"a": 6.865, "b": 6.893, "c": 6.897, "alpha": 90.74, "beta": 119.57, "gamma": 118.66}, "sites": [["Sr", "2i", 0.4949, 0.7286, 0.257], ["U", "1a", 0, 0, 0], ["V", "1g", 0, 0.5, 0.5], ["S", "2i", 0.0119, 0.321, 0.8055], ["S", "2i", 0.0749, 0.8327, 0.7217], ["S", "2i", 0.4843, 0.7059, 0.6932]], "relaxed_in": "r²SCAN", "starting_structure": "a calculated one from the Alexandria database"}, "values": {"band_gap_eV": 1.55, "gap_type": "indirect", "valence_top_at": "zone-boundary point k = (−0.5, 0.5, 0.5)", "conduction_bottom_at": "zone-boundary point k = (0.5, −0.5, 0)", "least_direct_gap_eV": 1.85, "least_direct_gap_at": "zone-boundary point k = (0, 0.5, 0)", "band_gap_with_spin_orbit_eV": null}, "ground_state": {"method": "r²SCAN", "program": "dft", "energy_above_hull_meV_per_atom": 43, "band_gap_eV": 0.17, "band_gap_with_spin_orbit_eV": 0.18, "magnetic_order": "ferromagnetic"}, "notes_on_the_results": {"notes": ["Both edges belong to the majority spin.", "HSE06 with spin–orbit coupling isn't set up here for magnets. The change that the coupling makes in r²SCAN would leave a gap of 1.56 eV, but what it does to this partly filled shell there needn't hold in HSE06.", "The remaining notes are on the crystal's structure and ground state.", "The crystal's relaxation began in space group R-3 with 10 atoms in the primitive cell, and didn't keep that symmetry."]}, "run_times": {"this_property": ["HSE06 single point with band energies, 2 runs (10 atoms, 3×3×3 k-mesh, bands at 8 k-points, spin-polarised): 4.1 to 5.0 min each on 16 vCPUs (Intel Xeon).", "PBEsol+U single point, 2 runs (10 atoms, 18 k-points, spin-polarised): 22 s to 4.2 min each on 4 vCPUs (Intel Xeon).", "PBEsol+U search for the lowest filling of the orbitals (10 atoms, 18 k-points, spin-polarised, light settings): 4.8 min on 4 vCPUs (Intel Xeon).", "Together these used 3.1 vCPU-hours."]}}